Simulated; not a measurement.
{"formula": "C12H14Cl6N2Pu", "space_group": "P-1", "property": "orbital make-up of the electronic states", "method": {"name": "r²SCAN+rVV10, with Löwdin's projections of the states", "program": "our DFT code", "known_error": "In our tests on 61 crystals, our DFT code and VASP agreed within 0.05 eV on a centre and 1 point on a share nine times in ten, but another choice of orbitals often changes a share by 10 to 60% of itself, and typically moves a centre by 0.1 eV, or by 0.3 for an early metal's d and 0.7 for a metal's p."}, "notes": ["Our DFT code projects the states on free atoms' orbitals, made orthogonal by Löwdin's method, and our own script averages over energy, so counts and shares are approximate.", "A shell's centre is the mean energy of the middle 80% of its filled states, over all its element's atoms, and its marks are the means around their 10% and 90% points. Its count includes its share of the bonds, so a formally empty shell has one too.", "Energies are from the valence-band top, and states are counted down to −12 eV. A shell may have gaps between its marks, so its centre is a mean and needn't be a level. Weight in a distant band can pull a mark far out, and the centre too.", "In reality the 5f states of Pu are much changed by spin–orbit coupling and by correlation, which are left out, so their figures are only a rough guide.", "The shares of the highest filled and the lowest empty state are means over any states that are degenerate with them. Those within 0.3 eV can differ, since a flatter band nearby can outweigh that state.", "The rest of the states lies in shells that aren't named, such as most elements' outer s, or in no orbital, as between the atoms. Most metals' empty p shells aren't projected on, so their neighbours' counts and shares take in part of that weight.", "The d shell of Pu is wide enough to take in part of the neighbours' states, so its weight in the filled states can be too high.", "The remaining notes are on the crystal's structure and ground state.", "A partly filled 5f shell has several states in r²SCAN, and a calculation can end in one that is up to 0.1 eV per atom above the lowest, with another gap and another ranking of the magnetic orders.", "r²SCAN puts the filled 5f levels of plutonium too high and the empty ones too low, so the real gap may be much wider than r²SCAN's.", "With spin–orbit coupling a gap in r²SCAN+rVV10 is usually too narrow, so it needn't be nearer the real one than the gap without.", "r²SCAN+rVV10 can choose the wrong magnetic order, or give one to a crystal that really has none."], "caution": "Some of these results are doubtful; see the notes after them.", "values": {"filled_shells": {"N 2p": {"electrons_per_atom": 3.4, "centre_eV": -6.99, "lower_mark_eV": -11.1, "upper_mark_eV": -2.7}, "H 1s": {"electrons_per_atom": 0.6, "centre_eV": -5.92, "lower_mark_eV": -10.0, "upper_mark_eV": -3.0}, "Pu 6d": {"electrons_per_atom": 1.6, "centre_eV": -2.33, "lower_mark_eV": -2.9, "upper_mark_eV": -1.8}, "Pu 5f": {"electrons_per_atom": 4.9, "centre_eV": -1.08, "lower_mark_eV": -2.0, "upper_mark_eV": -0.1}, "C 2p": {"electrons_per_atom": 2.8, "centre_eV": -4.99, "lower_mark_eV": -9.4, "upper_mark_eV": -1.7}, "Cl 3p": {"electrons_per_atom": 5.4, "centre_eV": -1.68, "lower_mark_eV": -2.7, "upper_mark_eV": -0.8}}, "shares_within_0.3_eV_of_the_valence_band_top_percent": {"Pu 5f": 60, "Cl 3p": 37, "C 2p": 1, "the rest": 2}, "shares_within_0.3_eV_of_the_conduction_band_bottom_percent": {"Pu 5f": 90, "Cl 3p": 9, "the rest": 1}, "shares_of_the_highest_filled_state_percent": {"Pu 5f": 62, "Cl 3p": 36, "the rest": 2}, "shares_of_the_lowest_empty_state_percent": {"Pu 5f": 91, "Cl 3p": 8, "the rest": 1}, "other_spins_edge_below_the_valence_band_top_eV": 0.66, "other_spins_edge_above_the_conduction_band_bottom_eV": 1.02, "top_and_bottom_have_opposite_spins": false}, "structure": {"cell": {"a": 8.005, "b": 9.026, "c": 13.029, "alpha": 75.3, "beta": 88.85, "gamma": 81.38}, "sites": [["N", "2i", 0.1129, 0.2382, 0.0172], ["N", "2i", 0.2084, 0.2604, 0.5244], ["H", "2i", 0.0384, 0.4285, 0.7092], ["H", "2i", 0.0822, 0.6297, 0.925], ["H", "2i", 0.1026, 0.1372, 0.4361], ["H", "2i", 0.1064, 0.0512, 0.8286], ["H", "2i", 0.174, 0.8422, 0.4695], ["H", "2i", 0.1955, 0.2555, 0.0707], ["H", "2i", 0.1945, 0.9454, 0.2189], ["H", "2i", 0.293, 0.6612, 0.0545], ["H", "2i", 0.2764, 0.5916, 0.2888], ["H", "2i", 0.3068, 0.3922, 0.6101], ["H", "2i", 0.3026, 0.1042, 0.9575], ["H", "2i", 0.3211, 0.2492, 0.4864], ["H", "2i", 0.3509, 0.7205, 0.3532], ["H", "2i", 0.358, 0.8315, 0.1675], ["Pu", "2i", 0.4617, 0.7477, 0.7466], ["C", "2i", 0.0477, 0.3603, 0.6512], ["C", "2i", 0.0491, 0.6955, 0.9831], ["C", "2i", 0.0596, 0.1248, 0.8801], ["C", "2i", 0.0702, 0.7904, 0.4487], ["C", "2i", 0.0799, 0.1963, 0.4987], ["C", "2i", 0.0883, 0.7099, 0.3696], ["C", "2i", 0.1103, 0.8085, 0.1238], ["C", "2i", 0.1629, 0.7157, 0.0543], ["C", "2i", 0.1699, 0.1511, 0.9508], ["C", "2i", 0.1964, 0.3424, 0.5977], ["C", "2i", 0.2319, 0.8329, 0.2013], ["C", "2i", 0.2464, 0.7039, 0.307], ["Cl", "2i", 0.1463, 0.8625, 0.7101], ["Cl", "2i", 0.2141, 0.3548, 0.2182], ["Cl", "2i", 0.3739, 0.4882, 0.856], ["Cl", "2i", 0.4365, 0.007, 0.3705], ["Cl", "2i", 0.455, 0.6365, 0.5802], ["Cl", "2i", 0.4797, 0.8661, 0.9073]], "relaxed_in": "r²SCAN+rVV10", "starting_structure": "a measured one from the Crystallography Open Database"}, "ground_state": {"method": "r²SCAN+rVV10", "program": "our DFT code", "energy_above_hull_meV_per_atom": 133, "magnetic_order": "ferromagnetic", "kind_of_order_is_decided_in_this_method": false}, "notes_on_the_results": {"notes": ["What a shell has below the lowest energy that is counted, as in the 2s bands of N, O and F, is left out, so its count can be short. That limit may run through a band here, so the marks and centres of N 2p and H 1s may depend on it.", "The remaining notes are on the crystal's structure and ground state.", "The ground state's moments on plutonium are the spins alone, without the orbital moments that spin–orbit coupling brings. The real moments on plutonium, and their order, may be quite different, or they may vanish.", "The magnetic order is undecided, since the lowest states are too close to rank with confidence."]}, "run_times": {"this_property": ["Our DFT code, r²SCAN+rVV10 single point with density of states (70 atoms, 36 k-points, 245-point k-mesh for the density of states, spin-polarised): 9.2 min on 16 vCPUs (AMD EPYC)."]}}